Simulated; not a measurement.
{"formula": "SrSnS2", "space_group": "P4/mmm", "property": "effective masses", "method": {"name": "r²SCAN+rVV10 without spin–orbit coupling or phonons, as the bare bands' conductivity masses, averaged over each edge's carriers at 300 K", "program": "The DFT code and BoltzTraP2 26.3.1", "known_error": "Our tests don't cover masses that fail their checks, or that are from a gap under 0.1 eV."}, "notes": ["Carrier masses, by BoltzTraP2 on the DFT code's bands in r²SCAN+rVV10 without spin–orbit coupling, whose gap is 0.06 eV. They are averaged over the carriers in all of a band edge's valleys at 300 K, with one relaxation time. The figures in these notes are only a guide, and aren't given as values."], "caution": "Some of these results are doubtful; see the notes after them.", "values": {"electron_mass_mₑ": null, "hole_mass_mₑ": null}, "structure": {"cell": {"a": 4.177, "c": 5.902}, "sites": [["Sr", "1a", 0, 0, 0], ["Sn", "1d", 0.5, 0.5, 0.5], ["S", "1b", 0, 0, 0.5], ["S", "1c", 0.5, 0.5, 0]], "relaxed_in": "r²SCAN+rVV10", "starting_structure": "a calculated one from the Open Quantum Materials Database"}, "ground_state": {"method": "r²SCAN+rVV10", "program": "dft", "energy_above_hull_meV_per_atom": 51, "magnetic_order": "none"}, "notes_on_the_results": {"notes": ["Electrons, whose edge lies at R: 0.074 mₑ in the ab plane and 0.74 along c, with a harmonic mean of 0.11. Their density-of-states mass, with all bands and valleys, is 0.26 mₑ. At the edge's own wavevector, the next band lies 0.40 eV higher. Among the states within 0.1 eV of the edge, that vertical distance falls to about 0.31 eV.", "Holes, whose edge lies at R: 0.047 mₑ in the ab plane and 0.065 along c, with a harmonic mean of 0.052. Their density-of-states mass, with all bands and valleys, is 0.071 mₑ. At the edge's own wavevector, the next band lies 2.74 eV lower. Among the states within 0.1 eV of the edge, that vertical distance falls to about 2.64 eV.", "With a gap under 0.1 eV the masses are unsure, since a slight error in the levels could close it, or change a light mass greatly.", "The remaining notes are on the crystal's structure and ground state.", "The crystal lies 51 meV per atom above another structure of this formula, one built by analogy with a form of BaSnS₂, in space group P2_1/c.", "In r²SCAN+rVV10, a gap as narrow as this crystal's is often half the real one, or less."]}, "run_times": {"this_property": ["r²SCAN+rVV10 single point with band energies, 6 runs (4 atoms, 216 k-points): from 6 s (bands at 60 k-points) to 9 s (bands at 170 k-points) on 4 vCPUs (AMD EPYC), summing to 41 s.", "BoltzTraP2, band interpolation and Boltzmann transport (4 atoms, 3 bands, 557 irreducible k-points): 21 s on 4 vCPUs (Intel Xeon).", "Together these used 4.1 vCPU-minutes."]}}